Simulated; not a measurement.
{"formula": "Nb2PdSe2S4", "space_group": "C2/m", "property": "Bader charges", "method": {"name": "r²SCAN+rVV10, with Bader's analysis of the density", "program": "our DFT code", "known_error": "In our tests on over 100 crystals, our DFT code's and VASP's mean charges of an element differed by 0.01 e in the median, and by about 0.3 e at most, in perchlorates, where our DFT code's match a calculation with all the electrons."}, "notes": ["A Bader charge is not an oxidation state: in a salt it's usually smaller, and in an alloy it also counts how the atoms share the space.", "Our own script averages the atoms' charges, and gives any maximum of the density on a bond between two like atoms of a non-metal or metalloid to those atoms.", "Electrons between the atoms, as in an electride, count as an atom's unless the density has a maximum there."], "structure": {"cell": {"a": 12.132, "b": 3.296, "c": 10.108, "beta": 115.3}, "sites": [["Pd", "2a", 0, 0, 0], ["Nb", "4i", 0.3239, 0, 0.7174], ["Se", "4i", 0.3452, 0, 0.4583], ["S", "4i", 0.0097, 0, 0.2367], ["S", "4i", 0.2125, 0, 0.1229]], "relaxed_in": "r²SCAN+rVV10", "starting_structure": "a calculated one from the Open Quantum Materials Database"}, "values": {"mean_charges_e": {"Pd": 0.28, "Nb": 1.82, "Se": -0.61, "S": -0.67}, "mean_basin_volumes_Å3": {"Pd": 17.2, "Nb": 12.2, "Se": 25.1, "S": 22.7}}, "ground_state": {"method": "r²SCAN+rVV10", "program": "our DFT code", "energy_above_hull_meV_per_atom": 15, "magnetic_order": "none"}, "run_times": {"this_property": ["Our DFT code, r²SCAN+rVV10 single point with Bader charges (9 atoms, 480 k-points): 13 s on 16 vCPUs (AMD EPYC)."]}}